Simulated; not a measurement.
{"formula": "Zn2SeS", "space_group": "P-4m2", "property": "effective masses", "method": {"name": "r²SCAN without spin–orbit coupling or phonons, as the bare bands' conductivity masses, averaged over each edge's carriers at 300 K", "program": "The DFT code and BoltzTraP2 26.3.1", "known_error": "In our tests against HSE06 with spin–orbit coupling, r²SCAN's mean masses were 8% off for the electrons of 12 semiconductors and 13% off for the holes of nine, which were mostly too light."}, "notes": ["A carrier's mass is the harmonic mean over directions.", "The distance to the next band is the least at one k-point, among the states within 0.1 eV of the edge.", "Spin–orbit coupling splits a degenerate valence top, and can make the holes' density-of-states mass lighter.", "The remaining notes are on the crystal's structure and ground state.", "The gap in r²SCAN is typically 20 to 30% too narrow, by our tests."], "caution": "The crystal's structure or ground state is in some doubt; see the notes after the results.", "values": {"electron_mass_mₑ": 0.17, "electron_masses_by_direction_mₑ": {"in the ab plane": 0.17, "along c": 0.17}, "electron_density_of_states_mass_mₑ": 0.17, "effective_density_of_conduction_states_at_300_K_per_cm3": 1.7e+18, "conduction_bottom_at": "Γ", "distance_to_the_next_conduction_band_eV": 1.28, "hole_mass_mₑ": 0.66, "hole_masses_by_direction_mₑ": {"in the ab plane": 0.63, "along c": 0.74}, "hole_density_of_states_mass_mₑ": 1.5, "effective_density_of_valence_states_at_300_K_per_cm3": 4.7e+19, "valence_top_at": "Γ", "distance_to_the_next_valence_band_eV": 0.0}, "structure": {"cell": {"a": 3.908, "c": 5.526}, "sites": [["Zn", "2g", 0, 0.5, 0.2629], ["Se", "1a", 0, 0, 0], ["S", "1c", 0.5, 0.5, 0.5]], "relaxed_in": "r²SCAN", "starting_structure": "a calculated one from the Materials Project"}, "ground_state": {"method": "r²SCAN", "program": "dft", "energy_above_hull_meV_per_atom": 10, "magnetic_order": "none"}, "notes_on_the_results": {"notes": ["Two bands meet at the valence top.", "The remaining notes are on the crystal's structure and ground state.", "Learned potentials relaxed some other structures of this formula and put them higher, and DFT didn't calculate them, so one may still be lower."]}, "run_times": {"this_property": ["r²SCAN single point with band energies, 6 runs (4 atoms, 96 k-points): from 7 s (bands at 75 k-points) to 25 s (bands at 320 k-points) on 4 vCPUs (Intel Xeon), summing to 1.8 min.", "BoltzTraP2, band interpolation and Boltzmann transport (4 atoms, 4 bands, 733 irreducible k-points): 54 s on 4 vCPUs (AMD EPYC).", "Together these used 11 vCPU-minutes."]}}